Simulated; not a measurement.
{"formula": "Ca2RhZrO6", "space_group": "P2_1/c", "property": "Bader charges", "method": {"name": "r²SCAN, with Bader's analysis of the density", "program": "our DFT code", "known_error": "In our tests on over 100 crystals, our DFT code's and VASP's mean charges of an element differed by 0.01 e in the median, and by about 0.3 e at most, in perchlorates, where our DFT code's match a calculation with all the electrons."}, "notes": ["A Bader charge is not an oxidation state: in a salt it's usually smaller, and in an alloy it also counts how the atoms share the space.", "Our own script averages the atoms' charges, and gives any maximum of the density on a bond between two like atoms of a non-metal or metalloid to those atoms.", "The remaining notes are on the crystal's structure and ground state.", "r²SCAN can choose the wrong magnetic order, or give one to a crystal that really has none."], "caution": "The crystal's structure or ground state is in some doubt; see the notes after the results.", "structure": {"cell": {"a": 5.493, "b": 5.648, "c": 9.513, "beta": 124.97}, "sites": [["Ca", "4e", 0.2333, 0.0525, 0.7493], ["Rh", "2a", 0, 0, 0], ["Zr", "2d", 0.5, 0, 0.5], ["O", "4e", 0.1444, 0.211, 0.4496], ["O", "4e", 0.2415, 0.7037, 0.4475], ["O", "4e", 0.3389, 0.0298, 0.2427]], "relaxed_in": "r²SCAN", "starting_structure": "a calculated one from the Alexandria database"}, "values": {"mean_charges_e": {"Ca": 1.6, "Rh": 1.66, "Zr": 2.6, "O": -1.24}, "mean_basin_volumes_Å3": {"Ca": 11.6, "Rh": 10.7, "Zr": 9.8, "O": 12.9}}, "ground_state": {"method": "r²SCAN", "program": "our DFT code", "energy_above_hull_meV_per_atom": 34, "magnetic_order": "ferromagnetic"}, "notes_on_the_results": {"notes": ["The remaining notes are on the crystal's structure and ground state.", "Without a U, the gap in r²SCAN of a compound with moments on an open d shell can be several times too narrow.", "The ground state leaves out spin–orbit coupling, which is strong on Rh, and can change or remove the moments, and with them the order and any gap."]}, "run_times": {"this_property": ["Our DFT code, r²SCAN single point with Bader charges (20 atoms, 512 k-points, spin-polarised): 3.7 min on 16 vCPUs (Intel Xeon)."]}}